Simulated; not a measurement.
{"formula": "BaYCo4O7", "space_group": "Cc", "property": "refractive index and optical absorption", "method": {"name": "r²SCAN+U by independent particles, moved to HSE06's gap, without excitons, local fields, phonons or spin–orbit coupling", "program": "dft", "known_error": "We have no test on magnets, and in our tests on 54 other crystals with direct gaps over 1.2 eV, it missed the refractive index measured below the gap by 3% on average."}, "notes": ["The onsets share the error of HSE06's gap. In our tests on 44 magnetic insulators of 3d metals, HSE06 missed the measured gap, mostly an edge of absorption, by 0.7 eV on average, and was usually too wide.", "Coordinates of k are in the reciprocal axes of the conventional cell.", "The remaining notes are on the crystal's structure and ground state.", "In our tests on oxides, the gap in r²SCAN with a U missed measured ones by 0.5 eV on average, and was about as often too wide as too narrow.", "r²SCAN+U can choose the wrong magnetic order, or give one to a crystal that really has none."], "caution": "Some of these results are doubtful; see the notes after them.", "structure": {"cell": {"a": 6.312, "b": 10.912, "c": 10.292, "beta": 90.78}, "sites": [["Ba", "4a", 0, 0.1642, 0], ["Y", "4a", -0.0023, 0.162, 0.3807], ["Co", "4a", -0.0024, 0.4942, 0.9428], ["Co", "4a", 0.2462, 0.0961, 0.692], ["Co", "4a", 0.2566, 0.4221, 0.1894], ["Co", "4a", 0.4782, 0.1685, 0.1861], ["O", "4a", -0.0076, 0.4966, 0.7499], ["O", "4a", 0.012, 0.0094, 0.766], ["O", "4a", 0.2133, 0.2628, 0.764], ["O", "4a", 0.2244, 0.247, 0.2357], ["O", "4a", 0.2834, 0.1208, 0.5053], ["O", "4a", 0.2803, 0.4497, 0.0042], ["O", "4a", 0.4445, 0.1622, 0.0067]], "relaxed_in": "r²SCAN+U (U = 2.3 eV on Co)", "starting_structure": "a calculated one from the Materials Project"}, "values": {"refractive_index_at_long_wavelengths": 2.06, "electronic_permittivity": 4.24, "refractive_index_at_589_nm": 2.17, "refractive_index_at_589_nm_by_polarisation": {"at 16° from a": 2.06, "along b": 2.21, "at 17° from c": 2.23}, "birefringence_at_long_wavelengths": 0.042, "birefringence_at_589_nm": 0.171, "abbe_number": null, "onset_of_direct_absorption_at_1_per_μm_eV": 1.92, "onset_above_band_gap_eV": 0.05, "onset_of_direct_absorption_at_10_per_μm_eV": 3.23, "direct_absorption_at_589_nm_per_μm": 3.0, "efficiency_of_an_ideal_solar_cell_0.5_μm_thick_by_direct_absorption_percent": 20.6}, "ground_state": {"method": "r²SCAN+U", "program": "dft", "energy_above_hull_meV_per_atom": 6, "magnetic_order": "ferrimagnetic"}, "notes_on_the_results": {"notes": ["Every transition is moved up by 1.04 eV, which makes the least direct gap 1.88 eV, as in HSE06. That is also its band gap.", "The transition across r²SCAN+U's least direct gap, at the zone-boundary point k = (0.5, 0.5, 0), is forbidden or nearly so: its Kane energy 2|p|²/m is under 0.01 eV. No transition at that point up to 3.0 eV higher has a mean Kane energy of 1 eV.", "Some polarisation reaches 1 per μm at 1.90 eV, and at 2.06 eV all of them do, a spread of 0.17 eV. The first polarisation lies along b and the last at 12° from c, 90° apart.", "Up to 9 eV, the mean ε₂, smoothed by 0.1 eV, has peaks of 0.56 at 2.2 eV, 1.3 at 3.0 eV and 1.8 at 3.8 eV.", "Light of 589 nm lies above the direct gap, so the index there is the real part of a complex one, which we haven't tested and which can change fast with the wavelength. The mean index rises by 0.0218 from 656 to 486 nm, for an Abbe number of 53.4, which doesn't count, since the crystal absorbs at or near those wavelengths.", "Sunlight (AM1.5G) offers 17.6 mA/cm² above the band gap of 1.88 eV, of which a film 500 nm thick on a mirror, with no reflection at its front, absorbs 14.3. With only the radiative loss of a perfect absorber with that gap, a film's efficiency would be 20.6%. That is as uncertain as the absorption near the edge.", "The shift exceeds the gap that it corrects, so the strength of the absorption near the edge is uncertain. Where that absorption is strong, the index is uncertain too, even at long wavelengths. In a magnet one shift for all transitions is crude, and those within an ion's own shell, which colour many such crystals, are missing.", "The remaining notes are on the crystal's structure and ground state.", "The crystal's relaxation moved far from the starting structure."]}, "run_times": {"this_property": ["HSE06 single point with band energies (26 atoms, 24 k-points, bands at 2 k-points, spin-polarised): 2.8 min on 16 vCPUs (AMD EPYC).", "r²SCAN+U single point with independent-particle optics (26 atoms, 108 k-points, 269 bands, k·p interpolation between the k-points, spin-polarised): 3.5 min on 16 vCPUs (AMD EPYC).", "r²SCAN+U single point with independent-particle optics (26 atoms, 108 k-points, 1 k-point for the optics, 94 empty bands, spin-polarised): 2.2 min on 16 vCPUs (AMD EPYC).", "Together these used 2.3 vCPU-hours."]}}